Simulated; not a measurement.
{"step": "CH3CO* → CH3* + CO*", "face": "Ir(111)", "about": "Part of a network of reactions for the thermal atomic layer deposition of Ir on itself. The slab was cut from the crystal at rev-vdW-DF2's lattice (a = 3.859 Å), and is 11.1 Å thick, with its lowest 67% of atoms held. In rev-vdW-DF2's tests of this slab with Cl, CO and an adatom, a finer k-mesh than the energies' moved an energy of adsorption by up to 0.02 eV (1.0%), a wider cell (where the site was the same) by 0.05 eV (2.3%), and more held layers by 0.06 eV (2.9%), where the percentages are of those energies' mean size.", "method": "Plane-wave PAW DFT in our DFT code. rev-vdW-DF2 made the structures and vibrations, from starts that learned potentials proposed, and r²SCAN+rVV10, optB88-vdW and RPBE are single points on those structures. optB88-vdW is close kin to rev-vdW-DF2, so their agreement shows little, and RPBE has no dispersion, so it binds large fragments too weakly. A star marks what is adsorbed. Each fragment is alone in its cell on a clean face, where a film that grows is crowded and rough. Energies are electronic, with no zero-point energy unless they say so. The slab is Ir96, with its lowest 64 atoms held, in a cell of 1.03 nm² by 27.5 Å, with a dipole correction. Its k-mesh is 2×2 shifted for structures and 3×3 shifted for energies, which are extrapolated from a Gaussian smearing of 0.2 eV. Each energy had a search for lower electronic states. rev-vdW-DF2's also tested for a magnet, and the other methods have spin only where it found one. Wavenumbers are with the slab held still, so by the reduced mass the stretch of a bond to one of its atoms is too low, by up to about half where that atom is much the lighter. Reactants and products are each at their lowest found, and apart, from runs that aren't among those timed here. Atoms count as bonded within 1.22 times the sum of their covalent radii plus 0.1 Å, and hollows of different stacking aren't told apart.", "search": "The learned potential PET-MAD began 18 scans and 40 guesses with the bonds half made, and refined the lowest, which it also tried at 24 other places. DFT tried 3 of the lowest paths, and a lower one may exist. Moves between sites and conformers are taken to be faster than the step. One calculator jumped between all these structures, which is the likely cause of any warning on its trajectory's energy.", "known_errors": ["Against 15 barriers of small molecules on Ru, Rh, Ir and NiAl, derived from measurements (three are those of functionals that match molecular beams, one of them RPBE), the mean absolute error was 0.41 eV (46% of the mean size) in rev-vdW-DF2, 0.50 (55%) in r²SCAN+rVV10, 0.35 (39%) in optB88-vdW and 0.16 (18%) in RPBE. On average rev-vdW-DF2 put the 7 from the gas 0.56 eV (77%) too low, the 5 splittings on the surface 0.29 eV (31%) too low and the 3 recombinations 0.28 eV (22%) too high. In rev-vdW-DF2, 29 differences between them of over 0.2 eV (0.87 on average) were 58% off, and 86% had the right sign. So rev-vdW-DF2 missed our pass mark (0.2 eV and 25%, with differences under 50% off and 85% right in sign). RPBE met it. Trends between faces are barely tested. No measured case had a halogen, a precursor or a large ligand, or was on Mo or a silicide.", "A random 162 steps were searched again on PET-MAD alone, about three times as hard and from another seed. In rev-vdW-DF2 its top was over 0.1 eV lower (about 14% of a typical barrier) in 24, and that much higher in 11. Only 10 of the lower ones were converged saddles that lead to the products, and those were at most 0.5 eV lower.", "As a test of the program alone, VASP made r²SCAN+rVV10 single points on the same structures for 1099 steps of smaller fragments without spin. Its barriers differed from our DFT code's by a mean 0.004 eV (0.6% of their mean size), and by at most 0.03."], "outcome": "The top is a saddle that was converged on DFT's forces, with a negative curvature along its mode. DFT relaxations from its two sides gave the structures before and after it. Those could stop at 0.05 eV/Å, so either may be a shelf and no true minimum.", "top_above_the_reactants_eV": {"rev-vdW-DF2": 1.35, "r²SCAN+rVV10": 1.39, "optB88-vdW": 1.38, "RPBE": 1.35, "range": "0.04 eV, 3% of their mean size (0.04 eV without RPBE)"}, "reaction_energy_eV": {"rev-vdW-DF2": -0.48, "r²SCAN+rVV10": -0.54, "optB88-vdW": -0.51, "RPBE": -0.62, "range": "0.14 eV, 26% of their mean size (0.06 eV without RPBE)", "signs": "agree"}, "rates": {"about": "By transition-state theory, at kT/h over the highest in free energy of the top and the two sides, with no tunnelling, diffusion or count of equivalent paths. Where two fragments meet, a constant is per site, and is to be multiplied by both coverages. The adsorbate's atoms vibrate harmonically on a rigid slab, with imaginary modes and those under 50 cm⁻¹ raised to that, which understates the entropy of what is loosely bound.", "°C": [200, 300, 400], "forward": {"rev-vdW-DF2_zero_point_change_to_the_top_eV": -0.12, "rev-vdW-DF2_prefactor_over_the_top_at_300_°C_per_s": "7.1e+12", "log10_rate_constant_per_s": {"rev-vdW-DF2": [-0.3, 2.0, 3.7], "r²SCAN+rVV10": [-0.7, 1.7, 3.4], "optB88-vdW": [-0.7, 1.8, 3.5], "RPBE": [-0.3, 2.0, 3.7], "range": [0.4, 0.3, 0.3], "range_without_RPBE": [0.4, 0.3, 0.3]}}, "backward": {"rev-vdW-DF2_zero_point_change_to_the_top_eV": -0.06, "rev-vdW-DF2_prefactor_over_the_top_at_300_°C_per_s": "4.8e+11", "log10_rate_constant_per_s": {"rev-vdW-DF2": [-7.2, -3.9, -1.6], "r²SCAN+rVV10": [-8.2, -4.7, -2.3], "optB88-vdW": [-7.9, -4.5, -2.1], "RPBE": [-8.7, -5.1, -2.6], "range": [1.5, 1.2, 1.0], "range_without_RPBE": [1.0, 0.8, 0.7]}}}, "in_rev-vdW-DF2": {"apart": {"CH3CO*": "C to 1 Ir; O to 1 Ir", "CH3*": "C to 1 Ir", "CO*": "C to 1 Ir"}, "along_the_path": {"before": {"eV_against_the_top_on_the_structures_mesh": -1.35, "parting_C1–C5_Å": 1.5, "bonded": "C to 1 Ir; O to 1 Ir"}, "top": {"eV_against_the_top_on_the_structures_mesh": 0.0, "parting_C1–C5_Å": 1.91, "bonded": "C to 1 Ir (×2); H to 1 Ir"}, "after": {"eV_against_the_top_on_the_structures_mesh": -1.78, "parting_C1–C5_Å": 3.16, "bonded": "C to 1 Ir (×2)"}}, "at_the_top": {"bonds_to_the_slab_Å": {"C1–Ir(s)": [2.26], "H4–Ir(s)": [1.91], "C5–Ir(s)": [1.96]}, "own_bonds_Å": {"C1–H2": 1.09, "C1–H3": 1.09, "C1–H4": 1.17, "C1–C5": 1.91, "C5–O6": 1.18}, "bader_charge_e": -0.17, "bader_charges_e": {"C1": -0.23, "H2": 0.07, "H3": 0.07, "H4": 0.06, "C5": 0.95, "O6": -1.09}, "work_function_eV": {"clean": 5.75, "with_it": 5.6}, "d_band_centre_of_the_bonded_atoms_when_clean_eV": -2.13, "largest_move_of_a_slab_atom_Å": 0.14, "wavenumbers_cm-1": "663i 50 129 134 284 349 399 439 459 720 801 1222 1246 1378 1816 2218 2990 3091", "structure_Å": "C1 0.00 0.00 2.33; H2 -0.04 0.93 2.91; H3 0.01 -0.92 2.92; H4 1.10 0.03 1.92; C5 -1.89 -0.06 2.06; O6 -2.44 -0.11 3.10; Ir(s) 0.47 -0.01 0.12; Ir(s) -2.25 -0.01 0.13"}}, "run_times": ["a search for a fragment's poses with the learned potential PET-MAD (102 atoms): 263 s on 16 vCPUs (AMD EPYC).", "a search for a step's saddles with the learned potential PET-MAD (102 atoms): 725 s on 16 vCPUs (AMD EPYC).", "rev-vdW-DF2 search for a saddle and its ends in our DFT code, with the learned potential PET-MAD choosing the steps (102 atoms): 940 s on 16 vCPUs (AMD EPYC).", "rev-vdW-DF2 relaxation of a slab in our DFT code (96 atoms): 58 s on 16 vCPUs (AMD EPYC).", "rev-vdW-DF2 single point on a slab in our DFT code, with a search for lower electronic states, 3 runs (96 to 102 atoms): 30 to 520 s each on 16 vCPUs (AMD EPYC).", "r²SCAN+rVV10 single point on a slab in our DFT code, with a search for lower electronic states, 2 runs (96 to 102 atoms): 206 to 213 s each on 16 vCPUs (AMD EPYC).", "optB88-vdW single point on a slab in our DFT code, with a search for lower electronic states, 2 runs (96 to 102 atoms): 52 to 66 s each on 16 vCPUs (AMD EPYC).", "RPBE single point on a slab in our DFT code, with a search for lower electronic states, 2 runs (96 to 102 atoms): 39 to 57 s each on 16 vCPUs (AMD EPYC).", "rev-vdW-DF2 force constants of an adsorbate by finite differences in our DFT code (102 atoms): 1,071 s on 16 vCPUs (AMD EPYC)."]}